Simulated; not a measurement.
{"formula": "FeGe", "space_group": "P6/mmm", "property": "relaxed structure and ground state", "method": {"name": "vdW-DF-cx", "program": "VASP 6.6.1", "in_general": "The crystal is relaxed with density functional theory in VASP, a plane-wave PAW code, using vdW-DF-cx, a nonlocal van der Waals functional, with spin. DFT starts from a learned potential's guess (PET-MAD or PET-OMat) where that lies near the starting structure, and from the starting structure too where the guess goes far. A few collinear magnetic orders are tried wherever a moment survives, and the relaxation keeps the starting symmetry unless such an order lowers it. All this is at 0 K, for perfectly ordered crystals, without zero-point energy, spin–orbit coupling or a Hubbard U. VASP gives the energies, forces and stresses, and our own optimiser moves the atoms and the cell, with the stress corrected for the finite cutoff.", "caveats": ["This functional's exchange is a GGA's, which makes a magnetic insulator's gap far too narrow, or closes it. In our test rev-vdW-DF2 gave NiCl₂ 1.0 eV, where HSE06 gave 4.2."]}, "notes": ["This functional's exchange is a GGA's, which makes a magnetic insulator's gap far too narrow, or closes it. In our test rev-vdW-DF2 gave NiCl₂ 1.0 eV, where HSE06 gave 4.2."], "structure": {"cell": {"a": 4.909, "c": 3.996}, "sites": [["Fe", "3f", 0.5, 0, 0], ["Ge", "1a", 0, 0, 0], ["Ge", "2d", "1/3", "2/3", 0.5]], "relaxed_in": "vdW-DF-cx", "starting_structure": "a calculated one from the Materials Project", "before_relaxation": {"space_group": "P6/mmm", "cell": {"a": 4.998, "c": 4.116}, "sites": [["Fe", "3f", 0.5, 0, 0], ["Ge", "1a", 0, 0, 0], ["Ge", "2d", "1/3", "2/3", 0.5]]}}, "values": {"volume_Å3_per_atom": 13.9, "density_g_per_cm3": 7.67, "formation_energy_eV_per_atom": -0.164, "band_gap_eV": 0.0, "magnetic_order": "antiferromagnetic", "net_spin_moment_μB_per_formula_unit": 0.0, "largest_atomic_spin_moment_μB": 1.44}, "notes_on_the_results": {"notes": ["Relaxed FeGe: space group P6/mmm, 6 atoms in the primitive cell, 13.90 Å³ per atom, 7.67 g/cm³", "Neighbours: Fe has 6 Ge at 2.45 Å and 4 Fe at 2.45 Å. Ge1 has 6 Fe at 2.45 Å. Ge2 has 6 Fe at 2.45 Å and 3 Ge at 2.83 Å.", "Formation energy: −0.164 eV per atom, from ferromagnetic bcc Fe (space group Im-3m) and Ge (space group Fd-3m).", "Magnetism: antiferromagnetic, with no net moment. Spins are parallel out to 2.45 Å, and opposed in all of the Fe–Fe pairs at 4.00 Å and in none at 4.25 Å. The spins form alternating (001) layers, 4.0 Å apart. The moments within atomic spheres, whose radii are about 0.4 of each atom's shortest bond and so grow with it, are Fe ±1.44, Ge1 ±0.07 μB.", "This is the lowest state found from 14 collinear starts. On the structure relaxed from parallel spins, rougher runs with fewer k-points give the states these energies in meV per Fe, by the share of Fe–Fe pairs that are opposed: this order (none at 2.45 Å and all at 3.98 Å), −12.1; parallel, 0; 1/3 at 2.45 Å and all at 3.98 Å, +73; 1/3 at 2.45 Å and none at 3.98 Å, +79. With each relaxed and with the full k-points, this state lies 9.7 meV per Fe below parallel spins. The list leaves out further states, from +135 up.", "Band gap (vdW-DF-cx): none, so it is a metal. The density of states at the Fermi level, averaged over about 0.1 eV, is 0.75 per eV per atom."]}, "run_times": {"this_calculation": ["VASP, vdW-DF-cx single point, 20 runs: from 48 s (6 atoms, 392 k-points, light settings) to 89 min (12 atoms, 196 k-points, spin-polarised, light settings) on 16 vCPUs, summing to 2.5 h.", "The learned potential PET-OMat, finite-difference Hessian to precondition DFT's relaxation, 6 runs: from 8 s (6 atoms) to 9 s (12 atoms) on 4 vCPUs (AMD EPYC), summing to 53 s.", "VASP, vdW-DF-cx relaxation, 6 runs (spin-polarised): from 3.2 min (6 atoms, 288 k-points, 3 steps) to 21 min (12 atoms, 144 k-points, 6 steps) on 16 vCPUs, summing to 73 min.", "VASP, vdW-DF-cx single point with band energies (12 atoms, 320 k-points, bands at 88 k-points, spin-polarised): 11 min on 16 vCPUs (Intel Xeon).", "Together these used 63 vCPU-hours."]}}